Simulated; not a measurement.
{"property": "formation energy and charge levels of a defect in a 2D semiconductor or insulator", "host": "monolayer MoTe₂ (2H)", "formula": "MoTe2", "defect": "Pb on a site of Mo", "symbol": "Pb_Mo", "series": ["Atoms on a site of Mo, in monolayer MoTe₂, with what is put in changing", "Monolayers with Pb on the site of a cation, with the host changing"], "method": "Plane-wave PAW DFT in our DFT code, on a free-standing monolayer that repeats only in its plane, with no symmetry and no vibrations. r²SCAN+rVV10 made 71 rough relaxations in a cell of 36 sites at one k-point, from different sites, remade bonds, random moves and net spins, and from the lowest neutral shapes among 120 relaxations in a learned potential. The search had no starts from the learned potential PET-MAD. In 3,051 other cases its starts gave a neutral form over 0.1 eV (4% of a typical gap) below the other first starts' in 1.0%, and such a form of another defect in 2.4%. That test covered only neutral states. r²SCAN+rVV10 relaxed the lowest few at each charge in the main cell of 108 sites at Γ, and HSE06, which has no dispersion here, relaxed the lowest few of those, and each charge's shape at the next. r²SCAN+rVV10 also tried HSE06's lowest. rev-vdW-DF2 relaxed only r²SCAN+rVV10's lowest, or failing that HSE06's. Each of these three functionals has its own lattice, which is held. Forces were brought under 0.025 eV/Å. The charges from −2 to +2 were tried. The screened hybrid is a single point on HSE06's structure. It is r²SCAN with a share of exact exchange that follows the sheet's calculated screening, from 5% at short range to 100% at long range. Spin–orbit coupling is only in the values that name it, which are single points with any moment along the normal. Each listed charge's lowest state in the main cell was tested by our DFT code's search for lower electronic states. A charged cell is corrected to a lone defect by our own form of the dielectric-slab correction (after Komsa and others, Phys. Rev. X 4, 031044), with r²SCAN+rVV10's static polarisabilities and the far atoms' potentials.", "lab_check_and_known_error": "This kind missed its lab check for levels, sites and ionisation energies, and passed it for the type of doping. The levels were measured by tunnelling in Mo and W dichalcogenides on substrates, while these sheets are free, and are themselves uncertain by 0.1 to 0.35 eV. With spin–orbit shifts added, HSE06's one-electron levels missed 21 measured depths by 0.30 eV on average (14% of the gap, against a mark of 10%), mostly by being shallower, and ordered 87% of clearly different pairs rightly. Its charge transition levels missed 12 by 0.29 eV (15%), the screened hybrid's by 0.27 (14%), and both ordered only 55% rightly. HSE06 had the measured type of doping in 24 of 26 cases, and the site, shape or spin in 10 of 14, some of them measured on thicker crystals, and two hosts' ionisation energies missed by 3% on average. Before doubtful measurements were set aside those were 25 of 29, 10 of 15 and, for three hosts, 6%. No formation energy was checked against a measurement. In r²SCAN+rVV10, and mostly in Mo and W dichalcogenides, a cell about twice as large moved formation energies and levels by 0.02 eV on average (under 1% of the mean energy or gap), though a shallow carrier's can move by 0.2. In that functional VASP repeated 49 formation energies to 0.02 eV on average (0.7% of their mean size), and 99 levels to under 0.01 eV (0.3% of the gap). In 59 cases from across this kind, a search with three times the starts found an HSE06 state that was over 0.1 eV lower (4% of a typical gap) at 10 of 195 charges, by up to 0.85 eV, though at none in a Mo or W dichalcogenide.", "definitions": "A defect counts as named while its guests stay near their sites and no other atom leaves its own by most of a bond. Other defects of the same atoms, such as swaps, weren't searched in full. Charge transition levels are thermodynamic, between the lowest shapes and spins found at each charge, and include the weakly screened energy of charging a sheet in vacuum. Of the band gaps, only the screened hybrid's and G₀W₀'s have that energy too, so a level just beyond another method's edge (a negative depth) can be inside a free sheet's gap. The screened hybrid's depths can be a few tenths of an eV too large, as its gap is mostly wider than G₀W₀'s and lacks spin–orbit coupling. A substrate or a dielectric would narrow the gap, and make donors and acceptors shallower. A carrier spreads over the cell if its mean weight on the outer half of the atoms is over 60% of that on all. A charge that is only such a carrier isn't counted, and a method that doesn't hold a charge has no value for its levels. A defect that is positive at mid-gap acts as a donor, and one that is negative as an acceptor, while a neutral one may still be a deep trap. There two charges are given where a level lies within 0.1 eV, and a neutral defect's spread carrier counts as given up. The screening length is 2π times the in-plane polarisability. One-electron levels are Kohn–Sham eigenvalues above that method's valence band, aligned by the far atoms with no charge correction. They're among the ten bands on either side of the last filled one, less those that spread over the cell. Without spin or spin–orbit coupling each holds two electrons. HSE06's solid reservoirs have r²SCAN+rVV10's cells, which are scaled to its own minimum unless they hold layers, chains or molecules. In a limit that is rich in one of the host's elements, the monolayer sets the other's, and no further compound is considered. A method in which the monolayer is unstable against its elements has no such limits. Heights count from the bent sheet, and nearest atoms are in Å from the defect's middle, with z along the normal. Moments are Hirshfeld's. A small v is a vacancy.", "notes": ["Pb_Mo(+1) has another spin within 0.05 eV in HSE06, so its spin is undecided.", "Pb_Mo(0) is counted, in r²SCAN+rVV10 and the runs that start from it, with a net spin of 2 μB.", "Pb_Mo(0) has another spin within 0.05 eV in HSE06, so its spin is undecided.", "Pb_Mo(0) has opposed moments in HSE06, which favours them, so it may be a broken-symmetry stand-in for the true spin state. Its largest moment is 0.6 μB there, and 0.4 in r²SCAN+rVV10.", "Pb_Mo(-1) has opposed moments in HSE06, which favours them, so it may be a broken-symmetry stand-in for the true spin state. Its largest moment is 0.7 μB there, and 0.6 in r²SCAN+rVV10.", "Pb_Mo(-2) has opposed moments in HSE06, which favours them, so it may be a broken-symmetry stand-in for the true spin state. Its largest moment is 0.7 μB there, and 0.0 in r²SCAN+rVV10, where a search found a state only 7 meV lower, probably with moments.", "In r²SCAN+rVV10 the level to the charge +2 lies well inside the valence band, and isn't listed.", "In the screened hybrid the charge -2 is stable over less than 0.15 eV, which is within the method's error."], "host_values": {"lattice_constants_Å": {"HSE06": [3.512], "r²SCAN+rVV10": [3.54], "rev-vdW-DF2": [3.538]}, "bonds_in_HSE06_Å": {"Mo–Te": [2.7]}, "band_gap_eV": {"HSE06": 1.57, "screened hybrid": 1.9, "r²SCAN+rVV10": 1.17, "rev-vdW-DF2": 1.11, "r²SCAN+rVV10 with spin–orbit coupling": 1.04, "G₀W₀ from r²SCAN, on HSE06's structure": 1.67}, "valence_band_from_the_vacuum_eV": {"HSE06": -5.22, "screened hybrid": -5.4, "r²SCAN+rVV10": -5.08, "rev-vdW-DF2": -5.08, "r²SCAN+rVV10 with spin–orbit coupling": -4.95}, "static_screening_length_in_r²SCAN+rVV10_Å": 67.6, "carriers_trapped_by_the_perfect_sheet": {"about": "In the same cells and methods, the sheet with no defect was searched for a pair of holes or of electrons that traps itself, from joined atoms and broken bonds, and in HSE06 for a single carrier, from a few distortions. A positive depth means that they are lower trapped than in the band, and a negative one that the state is metastable. No barrier to trapping was calculated, and none of this was checked against a measurement.", "states": [{"carriers": "an electron", "structure_in_HSE06": "No bond is made or broken. The largest moment is 0.78 μB, on Mo.", "transition": "(0/-1)", "below_the_conduction_band_eV": {"HSE06": -0.06, "screened hybrid": 0.02}}, {"carriers": "two electrons", "structure_in_HSE06": "No bond is made or broken. The largest moment is 0.80 μB, on Mo.", "transition": "(0/-2)", "below_the_conduction_band_eV": {"HSE06": -0.33, "screened hybrid": -0.24}}]}, "formation_energy_eV_per_formula_unit": {"HSE06": -1.0, "r²SCAN+rVV10": -0.66, "rev-vdW-DF2": -0.53}}, "formation_energy_when_neutral_eV": {"caution": "Some of these results are doubtful; see the notes after them.", "from fcc Pb and bcc Mo": {"HSE06": 4.01, "r²SCAN+rVV10": 3.64, "rev-vdW-DF2": 3.69}, "on the two limits": "They are lower bounds, since a guest's own compounds with the host's elements may form first, which can raise them by several eV.", "Mo-rich, with Pb from fcc Pb": {"HSE06": 4.01, "r²SCAN+rVV10": 3.64, "rev-vdW-DF2": 3.69}, "Te-rich, with Pb from fcc Pb": {"HSE06": 3.01, "r²SCAN+rVV10": 2.97, "rev-vdW-DF2": 3.16}, "notes_on_the_results": {"caution": ["At the charge 0, r²SCAN+rVV10 has another shape or spin than HSE06, and rev-vdW-DF2 starts from that."]}}, "charge_with_the_Fermi_level_at_mid_gap": {"HSE06": "0 or -1", "screened hybrid": "0 or -1", "r²SCAN+rVV10": "0 or -1", "rev-vdW-DF2": "0 or -1"}, "charges_stable_within_the_gap": {"HSE06": [1, 0, -1], "screened hybrid": [1, 0, -1, -2]}, "charge_transition_levels": [{"transition": "(+1/0)", "caution": "Some of these results are doubtful; see the notes after them.", "from_the_vacuum_eV": {"HSE06": -4.97, "screened hybrid": -4.93, "r²SCAN+rVV10": -5.02, "rev-vdW-DF2": -5.14, "r²SCAN+rVV10 with spin–orbit coupling": -4.99}, "above_the_valence_band_eV": {"HSE06": 0.24, "screened hybrid": 0.47, "r²SCAN+rVV10": 0.05, "rev-vdW-DF2": -0.06, "r²SCAN+rVV10 with spin–orbit coupling": -0.05}, "below_the_conduction_band_eV": {"HSE06": 1.33, "screened hybrid": 1.44, "r²SCAN+rVV10": 1.12, "rev-vdW-DF2": 1.17, "r²SCAN+rVV10 with spin–orbit coupling": 1.09}, "notes_on_the_results": {"caution": ["At the charge 0, r²SCAN+rVV10 has another shape or spin than HSE06, and rev-vdW-DF2 starts from that."]}}, {"transition": "(0/-1)", "caution": "Some of these results are doubtful; see the notes after them.", "from_the_vacuum_eV": {"HSE06": -4.48, "screened hybrid": -4.42, "r²SCAN+rVV10": -4.44, "rev-vdW-DF2": -4.45, "r²SCAN+rVV10 with spin–orbit coupling": -4.42}, "above_the_valence_band_eV": {"HSE06": 0.74, "screened hybrid": 0.98, "r²SCAN+rVV10": 0.63, "rev-vdW-DF2": 0.63, "r²SCAN+rVV10 with spin–orbit coupling": 0.53}, "below_the_conduction_band_eV": {"HSE06": 0.83, "screened hybrid": 0.92, "r²SCAN+rVV10": 0.54, "rev-vdW-DF2": 0.48, "r²SCAN+rVV10 with spin–orbit coupling": 0.51}, "notes_on_the_results": {"caution": ["At the charge 0, r²SCAN+rVV10 has another shape or spin than HSE06, and rev-vdW-DF2 starts from that."]}}, {"transition": "(-1/-2)", "from_the_vacuum_eV": {"HSE06": -3.63, "screened hybrid": -3.61, "r²SCAN+rVV10": -3.67, "rev-vdW-DF2": -3.81, "r²SCAN+rVV10 with spin–orbit coupling": -3.64}, "above_the_valence_band_eV": {"HSE06": 1.59, "screened hybrid": 1.79, "r²SCAN+rVV10": 1.41, "rev-vdW-DF2": 1.27, "r²SCAN+rVV10 with spin–orbit coupling": 1.3}, "below_the_conduction_band_eV": {"HSE06": -0.02, "screened hybrid": 0.12, "r²SCAN+rVV10": -0.24, "rev-vdW-DF2": -0.16, "r²SCAN+rVV10 with spin–orbit coupling": -0.27}, "notes_on_the_results": {"caution": ["In HSE06 and the screened hybrid the perfect sheet's own level for trapped electrons is deeper than this one or within 0.2 eV of it, so in this step the defect holds them little better, if at all."]}}], "agreement_of_the_methods": "HSE06, r²SCAN+rVV10 and rev-vdW-DF2 agree on the sign of the formation energy from the elements, and span 0.37 eV, or 9% of the largest. HSE06, screened hybrid, r²SCAN+rVV10 and rev-vdW-DF2 agree on its charge at mid-gap, though a level lies close to there. From the vacuum, the 4 functionals' (+1/0) levels span 0.21 eV, or 13% of HSE06's gap. From the vacuum, the 4 functionals' (0/-1) levels span 0.06 eV, or 4% of HSE06's gap. From the vacuum, the 4 functionals' (-1/-2) levels span 0.20 eV, or 13% of HSE06's gap.", "states": [{"charge": 1, "method": "HSE06", "net_spin_μB": 3, "structure": "One Pb lies on a site of Mo, with 6 Te at 2.97 Å.", "largest_moments_μB": ["Mo 0.47", "Mo 0.47", "Mo 0.47", "Mo 0.47", "Mo 0.47", "Mo 0.47", "Mo 0.25"], "Bader_charges_e": ["Pb +0.69"], "one_electron_levels_in_the_gap_eV": {"HSE06": ["0.96 (×2): up, empty, 48% on Mo, 47% on Te", "1.43 (×2): up, empty, 59% on Mo, 39% on Te", "0.67: down, empty, 56% on Mo, 38% on Te, 6% on Pb", "0.98 (×2): down, empty, 67% on Mo, 31% on Te", "1.28: down, empty, 52% on Te, 43% on Mo, 5% on Pb"], "r²SCAN+rVV10 with spin–orbit coupling": ["0.23: empty", "0.45: empty", "0.49: empty", "0.57: empty", "0.60: empty", "0.79: empty", "1.01 (×2): empty"]}, "charge_correction_eV": 0.64, "nearest_atoms": ["Pb 0.00 0.00 0.00", "Te 2.03 -1.17 -1.81", "Te 0.00 2.35 -1.81", "Te -2.03 -1.17 -1.81", "Te 0.00 2.35 1.81", "Te 2.04 -1.18 1.81", "Te -2.04 -1.18 1.81", "Mo 1.90 -3.22 0.00", "Mo -1.90 -3.22 0.00", "Mo -1.84 3.26 0.00", "Mo 3.74 -0.04 0.00", "Mo 1.84 3.26 0.00", "Mo -3.74 -0.04 0.00"], "next_states_found": [{"higher_by_eV": {"HSE06": 0.01}, "net_spin_μB": 1, "structure": "One Pb lies on a site of Mo, with 6 Te at 2.97 Å. Its moments are opposed (a broken-symmetry state), so this isn't a true gap between multiplets."}]}, {"charge": 0, "method": "HSE06", "net_spin_μB": 0, "structure": "One Pb lies on a site of Mo, with 6 Te at 2.95 (×4) and 2.99 (×2) Å.", "largest_moments_μB": ["Mo 0.58", "Mo -0.58", "Mo 0.54", "Mo -0.54", "Mo -0.44", "Mo 0.44", "Mo 0.24"], "Bader_charges_e": ["Pb +0.70"], "one_electron_levels_in_the_gap_eV": {"HSE06": ["0.17: up, filled, 68% on Mo, 30% on Te", "0.84: up, empty, 62% on Mo, 34% on Te", "1.13: up, empty, 58% on Te, 35% on Mo, 7% on Pb", "1.35: up, empty, 65% on Mo, 34% on Te", "0.17: down, filled, 68% on Mo, 30% on Te", "0.84: down, empty, 62% on Mo, 35% on Te", "1.14: down, empty, 58% on Te, 35% on Mo, 7% on Pb", "1.35: down, empty, 65% on Mo, 34% on Te"], "r²SCAN+rVV10 with spin–orbit coupling": ["0.07: filled", "0.16: filled", "0.42: empty", "0.48: empty", "0.64: empty", "0.67: empty", "0.83: empty"]}, "nearest_atoms": ["Pb 0.00 0.00 0.00", "Te 2.02 -1.17 1.80", "Te 2.02 -1.17 -1.81", "Te 0.01 2.33 1.81", "Te 0.01 2.33 -1.81", "Te -2.05 -1.19 1.81", "Te -2.05 -1.20 -1.81", "Mo -1.81 3.26 0.00", "Mo 1.81 3.27 0.00", "Mo 1.92 -3.21 0.00", "Mo 3.74 -0.07 0.00", "Mo -3.76 -0.07 0.00", "Mo -1.94 -3.23 0.00"], "next_states_found": [{"higher_by_eV": {"HSE06": 0.02}, "net_spin_μB": 2, "structure": "One Pb lies on a site of Mo, with 6 Te at 2.96 (×4) and 2.98 (×2) Å. Its moments are opposed (a broken-symmetry state), so this isn't a true gap between multiplets."}, {"higher_by_eV": {"HSE06": 0.11}, "net_spin_μB": 4, "structure": "One Pb lies on a site of Mo, with 6 Te at 2.98 Å."}]}, {"charge": -1, "method": "HSE06", "net_spin_μB": 1, "structure": "One Pb lies on a site of Mo, with 6 Te at 2.95 (×2) and 2.97 (×4) Å.", "largest_moments_μB": ["Mo 0.70", "Mo 0.70", "Mo -0.62", "Mo -0.62", "Mo 0.55", "Mo 0.55", "Mo 0.18"], "Bader_charges_e": ["Pb +0.70"], "one_electron_levels_in_the_gap_eV": {"HSE06": ["0.05: up, filled, 77% on Te, 19% on Mo", "0.12: up, filled, 70% on Mo, 29% on Te", "0.19: up, filled, 70% on Mo, 29% on Te", "1.13: up, empty, 64% on Te, 28% on Mo, 8% on Pb", "1.22: up, empty, 60% on Mo, 38% on Te", "0.02: down, filled, 77% on Te, 19% on Mo", "0.12: down, filled, 70% on Mo, 29% on Te", "0.23: down, filled, 64% on Mo, 32% on Te", "1.10: down, empty, 52% on Te, 42% on Mo, 6% on Pb", "1.28: down, empty, 57% on Mo, 40% on Te"], "r²SCAN+rVV10 with spin–orbit coupling": ["0.07: filled", "0.10: filled", "0.14: filled", "0.18: filled", "0.64: empty", "0.74: empty", "0.82: empty", "0.87: empty"]}, "charge_correction_eV": 0.64, "nearest_atoms": ["Pb 0.00 0.00 0.00", "Te -2.02 -1.16 -1.81", "Te -2.01 -1.16 1.80", "Te 2.04 -1.18 1.81", "Te 0.00 2.36 1.81", "Te 0.00 2.36 -1.81", "Te 2.04 -1.18 -1.81", "Mo -3.73 -0.07 0.00", "Mo -1.93 -3.20 0.00", "Mo -1.80 3.27 0.00", "Mo 1.93 -3.20 0.00", "Mo 3.77 -0.12 0.00", "Mo 1.78 3.32 0.00"], "next_states_found": [{"higher_by_eV": {"HSE06": 0.22}, "net_spin_μB": 3, "structure": "One Pb lies on a site of Mo, with 6 Te at 2.99 Å."}]}, {"charge": -2, "method": "HSE06", "net_spin_μB": 0, "structure": "One Pb lies 0.05 Å sideways from a site of Mo, with 6 Te at 2.94 (×2) and 2.97 (×4) Å.", "largest_moments_μB": ["Mo 0.67", "Mo -0.67", "Mo -0.62", "Mo 0.62", "Mo 0.60", "Mo -0.60", "Mo 0.16"], "Bader_charges_e": ["Pb +0.72"], "one_electron_levels_in_the_gap_eV": {"HSE06": ["0.06: up, filled, 77% on Te, 19% on Mo", "0.13 (×2): up, filled, 54% on Te, 44% on Mo", "0.20: up, filled, 69% on Mo, 30% on Te", "0.51: up, filled, 62% on Mo, 36% on Te", "1.20: up, empty, 61% on Te, 32% on Mo, 7% on Pb", "0.06: down, filled, 77% on Te, 19% on Mo", "0.13 (×2): down, filled, 53% on Te, 44% on Mo", "0.20: down, filled, 69% on Mo, 30% on Te", "0.51: down, filled, 61% on Mo, 36% on Te", "1.20: down, empty, 61% on Te, 32% on Mo, 7% on Pb"], "r²SCAN+rVV10 with spin–orbit coupling": ["0.11 (×2): filled", "0.33 (×2): filled", "0.38 (×2): filled", "0.87 (×2): empty"]}, "charge_correction_eV": 2.6, "nearest_atoms": ["Pb 0.00 0.00 0.00", "Te 0.06 2.36 1.80", "Te 0.06 2.36 -1.80", "Te -1.99 -1.15 1.84", "Te -1.99 -1.15 -1.83", "Te 2.07 -1.13 1.80", "Te 2.07 -1.13 -1.80", "Mo -1.90 -3.18 0.00", "Mo -3.71 -0.06 0.00", "Mo -1.75 3.31 0.00", "Mo 1.99 -3.17 0.00", "Mo 1.86 3.31 0.00", "Mo 3.80 -0.04 0.00"], "next_states_found": [{"higher_by_eV": {"HSE06": 0.18}, "net_spin_μB": 2, "structure": "One Pb lies on a site of Mo, with 6 Te at 2.98 (×2) and 3.00 (×4) Å. Its moments are opposed (a broken-symmetry state), so this isn't a true gap between multiplets."}, {"higher_by_eV": {"HSE06": 0.4}, "net_spin_μB": 4, "structure": "One Pb lies on a site of Mo, with 6 Te at 3.02 Å."}]}], "run_times": ["r²SCAN+rVV10 single point in our DFT code (36 atoms): 14 s on 4 vCPUs (AMD EPYC).", "r²SCAN+rVV10 rough relaxations of the search, up to eight in turn, in our DFT code, 19 runs (36 atoms): 50 to 1,422 s each on 4 vCPUs (AMD EPYC 9755).", "relaxations with a learned potential, and not DFT (36 atoms): 3 s on one shared H100.", "r²SCAN+rVV10 single point in our DFT code, 6 runs (108 atoms): 43 to 218 s each on 16 vCPUs (AMD EPYC, AMD EPYC 9755, Intel Xeon 6975P-C).", "r²SCAN+rVV10 relaxation in our DFT code, 16 runs (108 atoms): 131 to 548 s each on 16 vCPUs (AMD EPYC, AMD EPYC 9755, Intel Xeon Platinum 8488C).", "HSE06 single point in our DFT code (108 atoms): 14 s on one H100.", "HSE06 relaxation in our DFT code, 14 runs (108 atoms): 14 to 68 s each on one H100.", "HSE06 search for a lower electronic state in our DFT code, 4 runs (108 atoms): 51 to 63 s each on one H100.", "r²SCAN+rVV10 search for a lower electronic state in our DFT code, 5 runs (108 atoms): 648 to 4,231 s each on 16 vCPUs (AMD EPYC 9755).", "screened hybrid single point in our DFT code (108 atoms): 31 s on one H200.", "screened hybrid single point with a search for a lower electronic state in our DFT code, 4 runs (108 atoms): 128 to 161 s each on one H100.", "rev-vdW-DF2 single point in our DFT code (108 atoms): 26 s on 16 vCPUs (AMD EPYC).", "rev-vdW-DF2 relaxation with a search for a lower electronic state in our DFT code, 4 runs (108 atoms): 118 to 459 s each on 16 vCPUs (AMD EPYC 9755, Intel Xeon 6975P-C).", "r²SCAN+rVV10 spin–orbit single point in our DFT code (108 atoms): 15 s on one H200.", "r²SCAN+rVV10 spin–orbit single point with a search for a lower electronic state in our DFT code, 4 runs (108 atoms): 23 to 120 s each on one H100."]}